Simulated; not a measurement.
{"formula": "TlCrO4Br", "space_group": "C2/m", "property": "orbital make-up of the electronic states", "method": {"name": "r²SCAN, with Löwdin's projections of the states", "program": "our DFT code", "known_error": "In our tests on 61 crystals, our DFT code and VASP agreed within 0.05 eV on a centre and 1 point on a share nine times in ten, but another choice of orbitals often changes a share by 10 to 60% of itself, and typically moves a centre by 0.1 eV, or by 0.3 for an early metal's d and 0.7 for a metal's p."}, "notes": ["Our DFT code projects the states on free atoms' orbitals, made orthogonal by Löwdin's method, and our own script averages over energy, so counts and shares are approximate.", "A shell's centre is the mean energy of the middle 80% of its filled states, over all its element's atoms, and its marks are the means around their 10% and 90% points. Its count includes its share of the bonds, so a formally empty shell has one too.", "What a shell has below the lowest energy that is counted, as in the 2s bands of N, O and F, is left out, so its count can be short.", "Energies are from the valence-band top, and states are counted down to −12 eV, or −17 for Tl 6s. A shell may have gaps between its marks, so its centre is a mean and needn't be a level. Weight in a distant band can pull a mark far out, and the centre too.", "The shares of the highest filled and the lowest empty state are means over any states that are degenerate with them. Those within 0.3 eV can differ, since a flatter band nearby can outweigh that state.", "The rest of the states lies in shells that aren't named, such as most elements' outer s, or in no orbital, as between the atoms. Most metals' empty p shells aren't projected on, so their neighbours' counts and shares take in part of that weight.", "These states are calculated without spin–orbit coupling, which would split Br 4p and Tl 6p.", "The remaining notes are on the crystal's structure and ground state.", "The gap in r²SCAN is typically 20 to 30% too narrow, by our tests."], "values": {"filled_shells": {"Tl 6s": {"electrons_per_atom": 0.8, "centre_eV": -5.85, "lower_mark_eV": -7.4, "upper_mark_eV": -3.0}, "Tl 6p": {"electrons_per_atom": 0.7, "centre_eV": -3.41, "lower_mark_eV": -4.6, "upper_mark_eV": -1.3}, "Cr 3d": {"electrons_per_atom": 3.9, "centre_eV": -3.9, "lower_mark_eV": -5.1, "upper_mark_eV": -2.8}, "Br 4p": {"electrons_per_atom": 5.2, "centre_eV": -1.38, "lower_mark_eV": -3.7, "upper_mark_eV": -0.3}, "O 2p": {"electrons_per_atom": 4.7, "centre_eV": -2.4, "lower_mark_eV": -4.9, "upper_mark_eV": -0.7}}, "shares_within_0.3_eV_of_the_valence_band_top_percent": {"Br 4p": 82, "O 2p": 16, "Tl 6p": 1, "the rest": 1}, "shares_within_0.3_eV_of_the_conduction_band_bottom_percent": {"Cr 3d": 33, "Tl 6s": 25, "O 2p": 19, "Br 4p": 14, "Tl 6p": 1, "the rest": 8}, "shares_of_the_highest_filled_state_percent": {"Br 4p": 92, "O 2p": 7, "the rest": 1}, "shares_of_the_lowest_empty_state_percent": {"Cr 3d": 35, "Tl 6s": 26, "O 2p": 17, "Br 4p": 12, "Tl 6p": 1, "the rest": 8}}, "structure": {"cell": {"a": 8.897, "b": 7.104, "c": 9.261, "beta": 115.2}, "sites": [["Tl", "4i", 0.0542, 0, 0.2296], ["Cr", "4i", 0.3093, 0, 0.6521], ["Br", "4i", 0.2256, 0, 0.0462], ["O", "4i", 0.1306, 0, 0.6619], ["O", "4i", 0.2755, 0, 0.4625], ["O", "8j", 0.0807, 0.315, 0.2575]], "relaxed_in": "r²SCAN", "starting_structure": "a calculated one from the Alexandria database"}, "ground_state": {"method": "r²SCAN", "program": "our DFT code", "energy_above_hull_meV_per_atom": 23, "magnetic_order": "none"}, "run_times": {"this_property": ["Our DFT code, r²SCAN single point with density of states (14 atoms, 5×5×5 k-mesh, 11×11×11 k-mesh for the density of states): 60 s on 16 vCPUs (Intel Xeon)."]}}